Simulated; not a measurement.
{"formula": "Fr2VSe2S", "space_group": "C2/m", "property": "spin–orbit splittings at the band edges", "method": {"name": "r²SCAN with spin–orbit coupling", "program": "dft", "known_error": "In our tests on 11 semiconductors with no atom heavier than tellurium, r²SCAN's split-off energies were typically 5% under the measured ones (in Carrier and Wei, arXiv:cond-mat/0403409), while its gaps are usually too narrow, and its spin splittings have had only one test against measurement (Sakano et al., arXiv:1205.3005)."}, "notes": ["The bands, and so the gap, were made self-consistent with spin–orbit coupling, with no atom moved.", "The crystal has an inversion, which with time reversal keeps every level twofold, so no band's spins are split.", "Coordinates of k are in the reciprocal axes of the conventional cell.", "The remaining notes are on the crystal's structure and ground state.", "Nearly all the compounds of Fr from which the hull is built are copies of like elements' compounds, so a missing competing phase is likelier than usual."], "caution": "The crystal's structure or ground state is in some doubt; see the notes after the results.", "structure": {"cell": {"a": 14.323, "b": 7.454, "c": 10.356, "beta": 126.57}, "sites": [["Fr", "4i", 0.0781, 0, 0.3466], ["Fr", "4i", 0.2837, 0, 0.1793], ["V", "4i", 0.4018, 0, 0.8448], ["Se", "4i", 0.2181, 0, 0.7764], ["Se", "4i", 0.3998, 0, 0.6233], ["S", "4g", 0, 0.2636, 0]], "relaxed_in": "r²SCAN+rVV10", "starting_structure": "a guess, made by putting other elements into another crystal's structure, with its cell estimated from like compounds, by learned potentials and a fit to DFT's volumes"}, "values": {"r²SCAN_gap_without_the_coupling_eV": 0.96, "r²SCAN_gap_with_the_coupling_eV": 0.96, "valence_top_at": "zone-boundary point k = (0.5, 0.5, −0.5)", "conduction_bottom_at": "near k = (0, 0.15, 0)", "valence_spin_splitting_meV": 0, "valence_spin_splitting_coefficient_α_eV_Å": 0, "conduction_spin_splitting_meV": 0, "conduction_spin_splitting_coefficient_α_eV_Å": 0}, "ground_state": {"method": "r²SCAN+rVV10", "program": "dft", "energy_above_hull_meV_per_atom": 8, "magnetic_order": "none"}, "notes_on_the_results": {"notes": ["Without the coupling, neither edge is a threefold level that lies clear of the other bands, so no split-off energy is given.", "The remaining notes are on the crystal's structure and ground state.", "At its size, the gap in r²SCAN+rVV10 is typically 20 to 40% too narrow, by our tests, and can be under half the real one."]}, "run_times": {"this_property": ["r²SCAN single point, 2 runs (12 atoms): 35 s (24 k-points) and 82 s (96 k-points) on 4 vCPUs (Intel Xeon).", "r²SCAN single point with band energies, 2 runs (12 atoms, 60 k-points): 16 s (bands at 106 k-points) and 22 s (bands at 47 k-points) on 16 vCPUs.", "r²SCAN+SOC single point with band energies (12 atoms, 36 k-points, with a search for the band edges over many further k-points): 15 min on 16 vCPUs (Intel Xeon).", "Together these used 4.2 vCPU-hours."]}}